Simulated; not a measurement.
{"formula": "BiInS2", "space_group": "C2/c", "property": "relaxed structure and formation energy", "method": {"name": "r²SCAN+rVV10", "program": "our DFT code", "known_error": "On compounds with a large volume per atom in our tests, it missed measured formation enthalpies by 0.06 eV per atom and volumes by 1.7% on average. Its competing phases and elements may have used any of our builds. Put on one zero, their energies agreed within 0.13 meV per atom in nine of ten, but about one magnetic run in fifty ended in another state."}, "notes": ["A learned potential took the relaxation's first steps, and DFT finished it. No distortion of lower symmetry was looked for, except any that an order of spins or orbitals brings, so the crystal may be unstable against one.", "The values with spin–orbit coupling rest on a further run, with no atom moved. All the others leave it out. In our tests on six compounds, our DFT code and VASP differed by 0.01 eV per atom on average in the coupling's effect on the formation energy.", "The hull is built from a list of measured and predicted phases of these elements, in the same method. Most of those were relaxed by a learned potential and then loosely by DFT, which in a few left the potential's cell as it was.", "Without spin–orbit coupling, which lowers free atoms of Tl, Pb, Bi and Po, the cohesive energy is too high.", "The states at the Fermi level are averaged over about 0.1 eV.", "The formation energy is relative to rhombohedral Bi, fcc In and orthorhombic S₈."], "values": {"formation_energy_eV_per_atom": -0.539, "energy_above_hull_meV_per_atom": 43, "cohesive_energy_eV_per_atom": 3.38, "band_gap_eV": 0.0, "states_at_fermi_level_per_eV_per_atom": 0.14, "unenhanced_sommerfeld_coefficient_mJ_per_K2_per_mol_of_atoms": 0.32, "density_g_per_cm3": 6.45, "volume_Å3_per_atom": 24.97, "magnetic_order": "none", "formation_energy_with_spin_orbit_eV_per_atom": -0.524, "band_gap_with_spin_orbit_eV": 0.0, "states_at_fermi_level_with_spin_orbit_per_eV_per_atom": 0.16, "dimensions_of_bonding": 3, "is_polar": false, "nearest_neighbours_Å": {"In–S": 2.55, "Bi–S": 2.8}, "neighbours": {"Bi": "2 S at 2.80 Å (180° apart) and 2 Bi at 3.32 Å [2 more S at 3.86 Å]", "In": "6 S (2 at 2.55 and 4 at 2.64 Å) [InS₆ octahedron, angles 86 to 94°]", "S": "3 In (1 at 2.55 and 2 at 2.64 Å) and 1 Bi at 2.80 Å"}, "shortest_distances_of_other_pairs_Å": {"In–In": 3.64}, "lowest_mixture_of_other_formulas": [{"formula": "Bi3In4S10", "space_group": "P1", "share_of_atoms": 0.531, "formation_energy_eV_per_atom": -0.64, "structure_is_from": "the Materials Project"}, {"formula": "In2S3", "space_group": "I4_1/amd", "share_of_atoms": 0.312, "formation_energy_eV_per_atom": -0.772, "structure_is_from": "the Materials Project"}, {"formula": "Bi", "share_of_atoms": 0.156}], "energy_above_that_mixture_meV_per_atom": 43}, "structure": {"cell": {"a": 17.09, "b": 3.641, "c": 6.649, "beta": 105.08}, "sites": [["Bi", "4a", 0, 0, 0], ["In", "4c", 0.25, 0.25, 0], ["S", "8f", 0.1614, 0.2331, 0.6107]], "relaxed_in": "r²SCAN+rVV10", "before_relaxation": {"source": "a calculated one from the Alexandria database", "space_group": "C2/c", "cell": {"a": 17.222, "b": 3.705, "c": 6.732, "beta": 105.14}, "sites": [["Bi", "4a", 0, 0, 0], ["In", "4c", 0.25, 0.25, 0], ["S", "8f", 0.1616, 0.23, 0.6105]]}}, "notes_on_the_results": {"notes": ["Through its 6 S, In shares edges with 6 In. That count leaves out Bi.", "Another structure of this formula, one from Alexandria in space group P2_1/m, lies 13 meV per atom below the crystal. That structure has a formation energy of −0.552 eV per atom and 26.4 Å³ per atom, and is listed with 8 atoms in its primitive cell. On its own mesh of k-points, that structure's gap is zero in r²SCAN+rVV10.", "No moments survive from a start with parallel spins."]}, "run_times": {"relaxation_and_ground_state": ["The learned potential PET-MAD, first guess at the structure, which DFT may not use (8 atoms): 15 s on 4 vCPUs (AMD EPYC).", "Our DFT code, r²SCAN+rVV10 single point, 2 runs (8 atoms): 11 s (200 k-points, light settings) and 13 s (48 k-points, spin-polarised) on 4 vCPUs (AMD EPYC).", "Our DFT code, r²SCAN+rVV10 single point, 2 runs (8 atoms): 9 s (200 k-points, spin-polarised, light settings) and 13 s (480 k-points) on 16 vCPUs (AMD EPYC).", "Our DFT code, r²SCAN+rVV10 relaxation (8 atoms, 200 k-points, 5 steps): 11 s on 16 vCPUs (AMD EPYC).", "Our DFT code, r²SCAN+rVV10 single point with band energies (8 atoms, 240 k-points, bands at 296 k-points): 11 s on 16 vCPUs (AMD EPYC).", "Our DFT code, r²SCAN+rVV10 single point with density of states (8 atoms, 135 k-points, 1,080-point k-mesh for the density of states): 7 s on 16 vCPUs (AMD EPYC).", "Our DFT code, r²SCAN+rVV10+SOC single point with density of states (8 atoms, 135 k-points, 1,080-point k-mesh for the density of states): 35 s on 16 vCPUs (AMD EPYC).", "Together these used 26 vCPU-minutes."]}}